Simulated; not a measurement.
{"material": "amorphous C₅₇H₄₃ at 2.481 g/cm³", "family": "covalent amorphous films", "design": {"base": "C", "second": "H", "second_percent": 43, "third": null, "third_percent": 0, "fourth": null, "fourth_percent": 0, "packing": 102}, "nominal_atomic_percent": {"C": 57.0, "H": 43.0}, "method": "One cell of this glass, which learned potentials quenched from the melt and DFT then relaxed. One cell's values scatter about the glass's. Springs hindered gas molecules from forming while it was hot, and where there is Si they also hinder any O from bonding to C or H. The density is an input. So fast a quench leaves far more dangling bonds than a real film has, and the composition may really crystallise or unmix. VASP then calculated the cells in r²SCAN+rVV10 at one k-point, without spin. A cell counts as relaxed if no force is over 0.15 eV/Å. A learned potential proposes how the ions follow a strain or a field, and directions in which it slides are pinned. That can leave one cell's modulus a fifth too high. The moduli are Voigt's averages, an upper bound. Neighbours are counted within 0.4 Å of the sum of their covalent radii but not across four-membered rings, and their means are over the atoms other than hydrogen. The mean bond length averages each kind of bond's median, and leaves out bonds to hydrogen. The formation energy is from the elements' crystals and molecules, whose runs had their own cutoff and k-meshes, with no correction. The electrons' responses are plain r²SCAN's. The spectrum is of independent electrons on a finer mesh, with the empty bands raised by HSE06's shift. The index is at 633 nm, from ε∞ in a finite field, with that spectrum's dispersion. A defect's absorption can pull a cell's index below √ε∞.", "check_against_measurements": {"summary": "Against measurements on deposited films, at their measured densities, this method's mean error, and its root-mean-square error in a change, were: Young's modulus 15% high and 31% (9 cases, and 4 with no value); index 31% high and 76% (10 cases, and 7 with no value); dielectric constant κ 4% low and 23% (13 cases, and 1 with no value). Over amorphous materials of all sorts, they were 1% high and 2% for 50 bond lengths, and 1% high and 13% for 53 coordination numbers. The index did no better than predicting no change. No formation energy or thermal conductivity was compared.", "properties": {"Young's modulus": {"bar": "missed, with an error in a change of 31%, against a bar of 22% and 143% for predicting no change", "least_change_taken_as_resolved": "37%"}, "dielectric constant κ": {"bar": "missed, with an error in a change of 23%, against a bar of 15% and 40% for predicting no change", "least_change_taken_as_resolved": "27%"}, "mean bond length": {"bar": "missed, with an error in a change of 2.7% among films, against a bar of 2% and 22% for predicting no change", "least_change_taken_as_resolved": "4%"}, "mean coordination number": {"bar": "missed, with an error in a change of 13% (15% among films), against a bar of 10% and 69% for predicting no change", "least_change_taken_as_resolved": "17%"}}, "failed": {"refractive index": "an error in a change of 76%, against a bar of 3.5% and 18% for predicting no change"}}, "atoms_in_the_cell": {"C": 83, "H": 62}, "density_g_per_cm3": 2.481, "youngs_modulus_gpa": 426.447, "mean_coordination": 3.783, "mean_bond_length_angstrom": 1.506, "formation_energy_ev_per_atom": 0.24, "pressure_gpa": 27.824, "bulk_modulus_gpa": 269.984, "shear_modulus_gpa": 172.407, "failures": [], "structure_from_the_learned_potential": {"cubic_cell_side_angstrom": 8.917, "positions_angstrom": {"C": [[3.689, 3.386, 2.365], [0.243, 6.398, 3.822], [1.592, 6.33, 4.514], [7.995, 0.21, 5.828], [1.45, 0.876, 3.123], [6.068, 6.247, 1.316], [5.905, 4.774, 1.511], [3.746, 1.665, 7.132], [1.798, 6.958, 5.878], [2.247, 7.537, 2.436], [7.854, 3.119, 4.91], [8.115, 5.572, 4.647], [6.793, 4.45, 2.69], [6.505, 6.574, 6.494], [0.708, 3.657, 0.655], [0.947, 0.439, 7.654], [7.412, 1.216, 7.953], [2.035, 2.891, 5.343], [8.737, 5.744, 7.02], [8.009, 1.776, 0.294], [8.797, 4.201, 5.15], [8.293, 0.832, 1.418], [2.15, 5.008, 4.419], [2.035, 5.896, 0.438], [1.191, 1.714, 5.57], [1.349, 8.31, 5.532], [7.897, 6.365, 5.931], [2.49, 7.3, 3.833], [4.315, 2.493, 5.973], [7.125, 0.433, 2.388], [3.869, 1.988, 1.924], [5.572, 5.546, 5.936], [3.968, 3.534, 3.836], [4.306, 3.734, 0.049], [1.75, 0.489, 6.328], [5.761, 0.299, 1.668], [4.442, 4.342, 1.425], [3.795, 7.19, 4.43], [2.879, 3.544, 8.616], [1.02, 8.46, 2.493], [1.27, 6.314, 7.114], [6.15, 4.239, 6.329], [3.227, 0.445, 6.453], [2.613, 2.325, 7.973], [7.016, 1.378, 3.518], [1.249, 3.881, 4.539], [1.29, 8.362, 8.79], [3.386, 2.551, 4.796], [6.656, 3.2, 5.54], [8.374, 0.217, 7.304], [1.453, 6.921, 8.426], [0.549, 1.203, 4.29], [4.724, 8.182, 3.86], [4.704, 8.45, 2.541], [4.359, 5.888, 3.879], [0.394, 2.418, 8.908], [6.069, 0.484, 8.061], [5.74, 7.031, 0.088], [4.12, 5.753, 6.493], [4.768, 1.29, 8.174], [8.228, 2.087, 3.934], [3.411, 6.983, 5.944], [0.147, 8.742, 4.8], [5.7, 2.053, 5.515], [6.55, 6.303, 7.964], [3.497, 8.083, 1.756], [6.152, 8.469, 0.341], [5.167, 2.453, 0.064], [5.263, 1.804, 1.441], [6.833, 5.342, 3.879], [5.666, 5.639, 4.472], [1.324, 1.776, 8.18], [1.867, 4.399, 0.148], [0.327, 8.574, 1.152], [0.495, 5.785, 2.462], [3.72, 8.059, 6.921], [5.859, 1.549, 4.15], [3.428, 4.825, 4.148], [7.496, 8.037, 3.057], [8.867, 7.89, 3.571], [7.973, 5.968, 8.291], [1.843, 6.158, 1.903], [8.886, 4.315, 6.67]], "H": [[1.12, 3.449, 3.545], [5.499, 8.517, 4.515], [4.706, 6.936, 8.723], [1.581, 1.68, 2.41], [7.343, 7.251, 2.377], [4.418, 3.516, 6.309], [0.367, 2.073, 6.178], [3.777, 7.39, 0.984], [8.499, 6.719, 8.869], [2.639, 3.639, 2.241], [8.312, 7.319, 5.767], [7.397, 2.563, 0.721], [7.767, 1.234, 5.644], [5.916, 2.396, 2.051], [0.962, 3.361, 1.699], [3.295, 7.762, 7.873], [2.133, 8.316, 4.451], [3.352, 1.58, 4.344], [0.461, 4.723, 2.591], [8.105, 3.74, 7.146], [4.773, 8.095, 7.06], [8.627, 6.036, 1.771], [8.729, 4.231, 0.798], [3.639, 1.325, 2.725], [2.23, 3.389, 6.288], [2.434, 0.713, 3.522], [6.498, 3.493, 3.089], [7.974, 5.074, 8.881], [3.906, 5.272, 1.42], [7.071, 8.61, 5.656], [0.892, 3.923, 7.061], [6.108, 7.534, 6.207], [8.142, 8.162, 7.721], [7.784, 4.277, 2.309], [5.929, 3.904, 7.326], [8.615, 7.702, 1.107], [8.537, 2.661, 3.052], [4.158, 0.646, 8.803], [6.839, 7.824, 3.875], [3.109, 6.023, 0.228], [7.211, 8.314, 0.45], [5.693, 6.746, 2.183], [2.241, 8.736, 0.218], [5.038, 3.566, 3.982], [6.089, 5.33, 8.062], [7.332, 2.059, 7.275], [3.254, 0.07, 1.223], [1.862, 5.404, 7.173], [4.435, 6.034, 2.821], [6.408, 4.272, 0.686], [3.613, 0.463, 5.439], [6.125, 2.783, 8.617], [3.151, 1.769, 1.137], [4.972, 1.262, 3.665], [4.767, 4.427, 8.287], [8.883, 1.49, 2.016], [6.019, 1.267, 6.173], [7.137, 6.344, 1.362], [6.066, 8.783, 7.184], [4.177, 5.87, 7.563], [3.541, 4.857, 6.338], [2.527, 5.467, 2.361]]}}, "structure_relaxed_by_dft": {"cubic_cell_side_angstrom": 8.917, "positions_angstrom": {"C": [[3.649, 3.357, 2.356], [0.246, 6.411, 3.811], [1.589, 6.343, 4.509], [7.98, 0.225, 5.829], [1.451, 0.903, 3.118], [6.051, 6.235, 1.319], [5.883, 4.759, 1.509], [3.738, 1.649, 7.134], [1.795, 6.953, 5.874], [2.266, 7.556, 2.423], [7.843, 3.132, 4.928], [8.131, 5.577, 4.642], [6.813, 4.458, 2.664], [6.502, 6.597, 6.488], [0.693, 3.678, 0.653], [0.926, 0.447, 7.661], [7.394, 1.216, 7.957], [2.041, 2.892, 5.327], [8.733, 5.746, 7.037], [7.995, 1.802, 0.286], [8.808, 4.217, 5.147], [8.29, 0.86, 1.414], [2.143, 5.009, 4.395], [2.084, 5.909, 0.441], [1.195, 1.718, 5.584], [1.293, 8.29, 5.604], [7.899, 6.363, 5.941], [2.496, 7.336, 3.844], [4.302, 2.477, 5.969], [7.136, 0.462, 2.382], [3.844, 1.959, 1.912], [5.592, 5.548, 5.947], [3.959, 3.519, 3.82], [4.292, 3.736, 0.041], [1.74, 0.492, 6.341], [5.767, 0.314, 1.681], [4.412, 4.321, 1.426], [3.822, 7.174, 4.442], [2.871, 3.553, 8.591], [1.039, 8.482, 2.49], [1.277, 6.314, 7.136], [6.182, 4.246, 6.382], [3.223, 0.424, 6.466], [2.605, 2.326, 7.97], [7.019, 1.399, 3.523], [1.246, 3.875, 4.517], [1.281, 8.406, 8.81], [3.388, 2.535, 4.787], [6.66, 3.199, 5.578], [8.354, 0.217, 7.307], [1.51, 6.944, 8.422], [0.552, 1.213, 4.303], [4.75, 8.184, 3.893], [4.727, 8.468, 2.574], [4.363, 5.875, 3.889], [0.376, 2.443, 8.884], [6.061, 0.472, 8.073], [5.72, 7.033, 0.099], [4.139, 5.746, 6.496], [4.756, 1.279, 8.176], [8.228, 2.1, 3.951], [3.421, 6.978, 5.945], [0.146, 8.75, 4.8], [5.697, 2.052, 5.522], [6.536, 6.325, 7.968], [3.56, 8.023, 1.77], [6.143, 8.467, 0.361], [5.151, 2.446, 0.064], [5.243, 1.8, 1.442], [6.837, 5.329, 3.88], [5.675, 5.613, 4.479], [1.298, 1.794, 8.165], [1.867, 4.42, 0.143], [0.329, 8.597, 1.15], [0.514, 5.807, 2.449], [3.697, 8.036, 6.941], [5.862, 1.57, 4.155], [3.42, 4.817, 4.136], [7.517, 8.064, 3.033], [8.881, 7.903, 3.564], [7.957, 5.977, 8.307], [1.868, 6.181, 1.899], [0.011, 4.317, 6.672]], "H": [[1.102, 3.436, 3.526], [5.526, 8.522, 4.554], [4.686, 6.948, 8.729], [1.563, 1.718, 2.41], [7.388, 7.299, 2.315], [4.385, 3.49, 6.323], [0.374, 2.093, 6.186], [3.883, 7.2, 1.157], [8.465, 6.721, 8.9], [2.596, 3.604, 2.234], [8.316, 7.32, 5.779], [7.376, 2.586, 0.714], [7.734, 1.241, 5.643], [5.867, 2.409, 2.071], [0.916, 3.371, 1.715], [3.19, 7.706, 7.857], [2.217, 8.303, 4.359], [3.363, 1.566, 4.326], [0.489, 4.745, 2.568], [8.187, 3.697, 7.154], [4.736, 8.056, 7.166], [8.648, 6.052, 1.753], [8.713, 4.255, 0.782], [3.642, 1.284, 2.711], [2.243, 3.411, 6.254], [2.436, 0.745, 3.505], [6.593, 3.468, 3.042], [7.925, 5.072, 8.886], [3.871, 5.247, 1.44], [7.073, 8.599, 5.642], [0.963, 3.966, 7.018], [6.105, 7.556, 6.183], [8.13, 8.15, 7.711], [7.795, 4.36, 2.234], [5.778, 3.844, 7.288], [8.628, 7.717, 1.106], [8.535, 2.682, 3.07], [4.141, 0.636, 8.805], [6.838, 7.798, 3.82], [3.161, 6.018, 0.257], [7.199, 8.29, 0.47], [5.71, 6.738, 2.205], [2.231, 8.805, 0.22], [5.036, 3.549, 3.937], [6.066, 5.361, 8.041], [7.298, 2.056, 7.274], [3.393, 8.819, 1.065], [1.877, 5.4, 7.203], [4.432, 6.011, 2.825], [6.381, 4.266, 0.675], [3.6, 0.438, 5.446], [6.103, 2.781, 8.607], [3.13, 1.712, 1.129], [4.974, 1.298, 3.66], [4.775, 4.433, 8.296], [8.876, 1.519, 2.017], [6.004, 1.24, 6.165], [7.123, 6.315, 1.352], [6.064, 8.765, 7.202], [4.202, 5.869, 7.565], [3.558, 4.85, 6.359], [2.543, 5.5, 2.379]]}}, "run_times": ["melt and quenches on learned NEPs in LAMMPS, and an anneal on PET-MAD-S 1.6, 6 runs (144 to 145 atoms): 8,460 to 9,358 s each on 4 vCPUs (AMD EPYC).", "r²SCAN+rVV10 relaxation in VASP, 6 runs (144 to 145 atoms): 347 to 1,124 s each on 16 vCPUs (AMD EPYC, Intel Xeon).", "r²SCAN response to a field in VASP, with no result, 3 runs: 50 to 1,483 s each on 16 vCPUs (Intel Xeon).", "r²SCAN+rVV10 elastic constants in VASP, 6 runs (144 to 145 atoms): 458 to 1,084 s each on 16 vCPUs (AMD EPYC, Intel Xeon).", "HSE06 levels in VASP, 4 runs (144 atoms): 82 to 619 s each on 16 vCPUs (AMD EPYC).", "r²SCAN optical spectrum in VASP, 4 runs (144 atoms): 226 to 545 s each on 16 vCPUs (AMD EPYC, Intel Xeon).", "r²SCAN response to a field in VASP (144 atoms): 1,160 s on 16 vCPUs (AMD EPYC).", "a step, with no result: 742 s on 16 vCPUs (AMD EPYC)."]}